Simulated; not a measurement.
{"formula": "CaGaSn2", "space_group": "I4/mmm", "property": "orbital make-up of the electronic states", "method": {"name": "r²SCAN, with Löwdin's projections of the states", "program": "our DFT code", "known_error": "In our tests on 61 crystals, our DFT code and VASP agreed within 0.05 eV on a centre and 1 point on a share nine times in ten, but another choice of orbitals often changes a share by 10 to 60% of itself, and typically moves a centre by 0.1 eV, or by 0.3 for an early metal's d and 0.7 for a metal's p."}, "notes": ["Our DFT code projects the states on free atoms' orbitals, made orthogonal by Löwdin's method, and our own script averages over energy, so counts and shares are approximate.", "A shell's centre is the mean energy of the middle 80% of its filled states, over all its element's atoms, and its marks are the means around their 10% and 90% points. Its count includes its share of the bonds, so a formally empty shell has one too.", "Energies are from the Fermi level, and states are counted down to −17 eV. A shell may have gaps between its marks, so its centre is a mean and needn't be a level. Weight in a distant band can pull a mark far out, and the centre too.", "Densities of states are of both spins, and are converged to about 5%, except beside narrow peaks and in dips. Those at the Fermi level are averaged over about 0.1 eV, so beside a steep edge they take in its tail.", "The rest of the states lies in shells that aren't named, such as most elements' outer s, or in no orbital, as between the atoms. Most metals' empty p shells aren't projected on, so their neighbours' counts and shares take in part of that weight.", "The empty d shell of Ca is projected on for the shares, and not for the counts.", "The d shell of Ca is wide enough to take in part of the neighbours' states, so its weight at the Fermi level can be too high.", "These states are calculated without spin–orbit coupling, which would split Sn 5p.", "The remaining notes are on the crystal's structure and ground state.", "r²SCAN puts grey tin, the reference for Sn, about 0.1 eV per atom too far below white tin, the metal (against the real difference in Mehl et al., arXiv:2010.07168). So a metal's formation energy can be about 0.1 eV too high for each Sn atom, as our fit to measured intermetallics also finds, with a wide scatter. That changes its energy above the hull only where elemental Sn is a competing phase."], "structure": {"cell": {"a": 4.464, "c": 9.902}, "sites": [["Ca", "2a", 0, 0, 0], ["Ga", "2b", 0, 0, 0.5], ["Sn", "4d", 0, 0.5, 0.25]], "relaxed_in": "r²SCAN", "starting_structure": "a calculated one from the Alexandria database"}, "values": {"filled_shells": {"Ga 4s": {"electrons_per_atom": 1.7, "centre_eV": -5.18, "lower_mark_eV": -8.2, "upper_mark_eV": -1.3}, "Ga 4p": {"electrons_per_atom": 1.9, "centre_eV": -2.9, "lower_mark_eV": -8.1, "upper_mark_eV": -0.6}, "Sn 5s": {"electrons_per_atom": 1.5, "centre_eV": -6.94, "lower_mark_eV": -9.7, "upper_mark_eV": -2.5}, "Sn 5p": {"electrons_per_atom": 2.8, "centre_eV": -2.76, "lower_mark_eV": -7.3, "upper_mark_eV": -0.6}}, "states_at_the_fermi_level_per_eV_per_atom": 0.43, "mean_states_per_eV_per_atom_in_ranges_from_the_fermi_level": {"−1.5 to 0 eV": 0.48, "−0.3 to 0 eV": 0.46, "0 to 0.3 eV": 0.37, "0 to 1.5 eV": 0.42}, "shares_at_the_fermi_level_percent": {"Sn 5p": 48, "Ca 3d": 20, "Ga 4p": 14, "Sn 5s": 8, "Ga 4s": 5, "the rest": 4}, "states_at_the_fermi_level_per_eV_per_atom_of_its_element": {"Ca 3d": 0.35, "Ga 4s": 0.09, "Ga 4p": 0.24, "Sn 5s": 0.073, "Sn 5p": 0.42}}, "ground_state": {"method": "r²SCAN", "program": "our DFT code", "energy_above_hull_meV_per_atom": 128, "magnetic_order": "none"}, "notes_on_the_results": {"notes": ["Within 1.5 eV of the Fermi level the density of states, per eV and atom and averaged over about 0.1 eV, is highest (0.62) at +1.30 eV. Within 1.5 eV of the Fermi level it is lowest (0.32) at +0.35 eV."]}, "run_times": {"this_property": ["Our DFT code, r²SCAN single point with density of states, 2 runs (4 atoms, 9×9×9 k-mesh, 16×16×16 k-mesh for the density of states): 34 to 38 s each on 4 vCPUs (Intel Xeon).", "Of these, the runs added for the analysis of the shells (methods run: r²SCAN) used 2.5 vCPU-minutes.", "Of these, the runs added for the analysis of the Fermi level (methods run: r²SCAN) used 2.3 vCPU-minutes.", "A calculation may also rest on runs that weren't added for it."]}}